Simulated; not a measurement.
{"series": "NHN* → NH* + N*, on the clean faces of conductors", "what_changes": "the face", "about": "These values are gathered from the members' own records, and the series may have further members that aren't given here. A pair of members is compared in the methods that have both. The methods disagree on it if two put it in opposite orders, each by more than any stated margin, and it's otherwise too close to tell if one is within that margin. Signs are counted likewise. A percentage is null where the mean size is within the margin. Agreement between methods doesn't show that they're right.", "quantities": [{"quantity": "the reaction's energy, in eV", "methods_and_checks": ["Plane-wave PAW DFT. rev-vdW-DF2 made the structures and vibrations, from starts that learned potentials proposed, and r²SCAN+rVV10, optB88-vdW and RPBE are single points on those structures. optB88-vdW is close kin to rev-vdW-DF2, so their agreement shows little, and RPBE has no dispersion, so it binds large fragments too weakly. A star marks what is adsorbed. Each fragment is alone in its cell on a clean face, where a film that grows is crowded and rough. Energies are electronic, with no zero-point energy unless they say so. Against 9 binding energies of H, O and small molecules on Ru, Rh and Ir, derived from measurements, the mean absolute error was 0.33 eV (29% of the mean size) in rev-vdW-DF2, 0.49 (43%) in r²SCAN+rVV10, 0.33 (29%) in optB88-vdW and 0.29 (25%) in RPBE. In rev-vdW-DF2, all of them were too strong. RPBE's error is mostly that of NH₃ and two alkanes, which it binds too weakly or not at all. In rev-vdW-DF2, 7 differences between them of over 0.2 eV (0.61 on average) were 25% off, and 100% had the right sign. So rev-vdW-DF2 missed our pass mark (0.2 eV and 25%, with differences under 50% off and 85% right in sign). Trends between faces are barely tested. No measured case had a halogen, a precursor or a large ligand, or was on Mo or a compound."], "members": [{"member": "Cu(111)", "rev-vdW-DF2": -0.05, "r²SCAN+rVV10": -0.38, "optB88-vdW": -0.03, "RPBE": 0.3}, {"member": "HfN(100)", "rev-vdW-DF2": 0.22, "r²SCAN+rVV10": -0.17, "optB88-vdW": -0.02, "RPBE": -0.05}, {"member": "Ir(100)", "rev-vdW-DF2": -0.38, "r²SCAN+rVV10": -0.46, "optB88-vdW": -0.34, "RPBE": -0.32}, {"member": "Ir(111)", "rev-vdW-DF2": -1.25, "r²SCAN+rVV10": -1.4, "optB88-vdW": -1.17, "RPBE": -1.02}, {"member": "Ir(211)", "rev-vdW-DF2": -1.1, "r²SCAN+rVV10": -1.25, "optB88-vdW": -1.1, "RPBE": -1.03}, {"member": "Mo(110)", "rev-vdW-DF2": -2.15, "r²SCAN+rVV10": -2.31, "optB88-vdW": -2.2, "RPBE": -2.16}, {"member": "Mo(111)", "rev-vdW-DF2": -1.97, "r²SCAN+rVV10": -2.04, "optB88-vdW": -1.96, "RPBE": -1.87}, {"member": "Mo(321)", "rev-vdW-DF2": -2.18, "r²SCAN+rVV10": -2.43, "optB88-vdW": -2.19, "RPBE": -2.28}, {"member": "Ni(111)", "rev-vdW-DF2": -1.38, "r²SCAN+rVV10": -1.53, "optB88-vdW": -1.36, "RPBE": -1.13}, {"member": "Pt(111)", "rev-vdW-DF2": -0.68, "r²SCAN+rVV10": -0.96, "optB88-vdW": -0.59, "RPBE": -0.38}, {"member": "Rh(100)", "rev-vdW-DF2": -0.95, "r²SCAN+rVV10": -1.06, "optB88-vdW": -0.91, "RPBE": -0.84}, {"member": "Rh(111)", "rev-vdW-DF2": -1.49, "r²SCAN+rVV10": -1.68, "optB88-vdW": -1.4, "RPBE": -1.24}, {"member": "Rh(211)", "rev-vdW-DF2": -0.92, "r²SCAN+rVV10": -0.98, "optB88-vdW": -0.94, "RPBE": -1.03}, {"member": "Ru(0001)", "rev-vdW-DF2": -2.28, "r²SCAN+rVV10": -2.45, "optB88-vdW": -2.28, "RPBE": -2.11}, {"member": "Ru(10-11)", "rev-vdW-DF2": -1.69, "r²SCAN+rVV10": -1.84, "optB88-vdW": -1.64, "RPBE": -1.59}, {"member": "Ru(10-15)", "rev-vdW-DF2": -1.22, "r²SCAN+rVV10": -1.31, "optB88-vdW": -1.24, "RPBE": -1.35}, {"member": "TiN(100)", "rev-vdW-DF2": 0.58, "r²SCAN+rVV10": 0.43, "optB88-vdW": 0.54, "RPBE": 0.48}, {"member": "W(110)", "rev-vdW-DF2": -2.31, "r²SCAN+rVV10": -2.51, "optB88-vdW": -2.33, "RPBE": -2.28}, {"member": "β-Mo₂N(001)", "rev-vdW-DF2": -1.35, "r²SCAN+rVV10": -1.29, "optB88-vdW": -1.37, "RPBE": -1.26}, {"member": "ε-TaN(10-11)", "rev-vdW-DF2": -1.6, "r²SCAN+rVV10": -1.65, "optB88-vdW": -1.76, "RPBE": -1.81}], "agreement": {"margin": 0.05, "all methods but RPBE": {"on_each_member's_sign": {"agree": 18, "disagree": 1, "too_close_to_tell": 1}, "on_each_pair's_order": {"agree": 175, "disagree": 3, "too_close_to_tell": 12}}, "all methods": {"on_each_member's_sign": {"agree": 18, "disagree": 2}, "on_each_pair's_order": {"agree": 168, "disagree": 10, "too_close_to_tell": 12}}, "r²SCAN+rVV10 against rev-vdW-DF2": {"on_each_member's_sign": {"agree": 18, "disagree": 1, "too_close_to_tell": 1}, "on_each_pair's_order": {"agree": 179, "disagree": 1, "too_close_to_tell": 10}, "mean_difference": -0.156, "mean_absolute_difference_as_percent_of_the_mean_size": 12.6, "mean_absolute_difference_in_changes_between_members_as_percent_of_their_mean_size": 12.0}, "optB88-vdW against rev-vdW-DF2": {"on_each_member's_sign": {"agree": 18, "disagree": 0, "too_close_to_tell": 2}, "on_each_pair's_order": {"agree": 181, "disagree": 1, "too_close_to_tell": 8}, "mean_difference": -0.007, "mean_absolute_difference_as_percent_of_the_mean_size": 4.0, "mean_absolute_difference_in_changes_between_members_as_percent_of_their_mean_size": 8.5}, "RPBE against rev-vdW-DF2": {"on_each_member's_sign": {"agree": 18, "disagree": 0, "too_close_to_tell": 2}, "on_each_pair's_order": {"agree": 173, "disagree": 6, "too_close_to_tell": 11}, "mean_difference": 0.059, "mean_absolute_difference_as_percent_of_the_mean_size": 11.8, "mean_absolute_difference_in_changes_between_members_as_percent_of_their_mean_size": 21.2}}}, {"quantity": "the barrier, as the rise from the reactants to the highest of them, the top and the products, in eV", "methods_and_checks": ["Plane-wave PAW DFT. rev-vdW-DF2 made the structures and vibrations, from starts that learned potentials proposed, and r²SCAN+rVV10, optB88-vdW and RPBE are single points on those structures. optB88-vdW is close kin to rev-vdW-DF2, so their agreement shows little, and RPBE has no dispersion, so it binds large fragments too weakly. A star marks what is adsorbed. Each fragment is alone in its cell on a clean face, where a film that grows is crowded and rough. Energies are electronic, with no zero-point energy unless they say so. Against 15 barriers of small molecules on Ru, Rh, Ir and NiAl, derived from measurements (three are those of functionals that match molecular beams, one of them RPBE), the mean absolute error was 0.41 eV (46% of the mean size) in rev-vdW-DF2, 0.50 (55%) in r²SCAN+rVV10, 0.35 (39%) in optB88-vdW and 0.16 (18%) in RPBE. On average rev-vdW-DF2 put the 7 from the gas 0.56 eV (77%) too low, the 5 splittings on the surface 0.29 eV (31%) too low and the 3 recombinations 0.28 eV (22%) too high. In rev-vdW-DF2, 29 differences between them of over 0.2 eV (0.87 on average) were 58% off, and 86% had the right sign. So rev-vdW-DF2 missed our pass mark (0.2 eV and 25%, with differences under 50% off and 85% right in sign). RPBE met it. Trends between faces are barely tested. No measured case had a halogen, a precursor or a large ligand, or was on Mo or a silicide."], "members": [{"member": "Cu(111)", "rev-vdW-DF2": 1.22, "r²SCAN+rVV10": 1.05, "optB88-vdW": 1.24, "RPBE": 1.55}, {"member": "HfN(100)", "note": "On the lowest proposed path DFT couldn't converge this step's saddle, so the barrier is only an estimate, which may be too high or too low.", "rev-vdW-DF2": 1.21, "r²SCAN+rVV10": 1.09, "optB88-vdW": 1.07, "RPBE": 1.23}, {"member": "Ir(100)", "rev-vdW-DF2": 0.51, "r²SCAN+rVV10": 0.56, "optB88-vdW": 0.47, "RPBE": 0.5}, {"member": "Ir(111)", "rev-vdW-DF2": 1.2, "r²SCAN+rVV10": 1.25, "optB88-vdW": 1.25, "RPBE": 1.36}, {"member": "Ir(211)", "rev-vdW-DF2": 0.59, "r²SCAN+rVV10": 0.53, "optB88-vdW": 0.68, "RPBE": 0.98}, {"member": "Mo(110)", "rev-vdW-DF2": 0.32, "r²SCAN+rVV10": 0.36, "optB88-vdW": 0.29, "RPBE": 0.33}, {"member": "Mo(111)", "rev-vdW-DF2": 0.08, "r²SCAN+rVV10": 0.12, "optB88-vdW": 0.08, "RPBE": 0.1}, {"member": "Mo(321)", "rev-vdW-DF2": 0.08, "r²SCAN+rVV10": 0.04, "optB88-vdW": 0.11, "RPBE": 0.13}, {"member": "Ni(111)", "rev-vdW-DF2": 0.63, "r²SCAN+rVV10": 0.51, "optB88-vdW": 0.66, "RPBE": 0.89}, {"member": "Pt(111)", "rev-vdW-DF2": 1.82, "r²SCAN+rVV10": 1.79, "optB88-vdW": 1.87, "RPBE": 2.05}, {"member": "Rh(100)", "rev-vdW-DF2": 0.83, "r²SCAN+rVV10": 0.88, "optB88-vdW": 0.79, "RPBE": 0.82}, {"member": "Rh(111)", "rev-vdW-DF2": 0.98, "r²SCAN+rVV10": 1.0, "optB88-vdW": 1.05, "RPBE": 1.2}, {"member": "Rh(211)", "rev-vdW-DF2": 0.48, "r²SCAN+rVV10": 0.52, "optB88-vdW": 0.46, "RPBE": 0.46}, {"member": "Ru(0001)", "rev-vdW-DF2": 0.62, "r²SCAN+rVV10": 0.64, "optB88-vdW": 0.65, "RPBE": 0.76}, {"member": "Ru(10-11)", "rev-vdW-DF2": 0.5, "r²SCAN+rVV10": 0.53, "optB88-vdW": 0.47, "RPBE": 0.49}, {"member": "Ru(10-15)", "rev-vdW-DF2": 0.3, "r²SCAN+rVV10": 0.33, "optB88-vdW": 0.29, "RPBE": 0.3}, {"member": "TiN(100)", "rev-vdW-DF2": 1.87, "r²SCAN+rVV10": 1.97, "optB88-vdW": 1.9, "RPBE": 1.92}, {"member": "W(110)", "rev-vdW-DF2": 0.18, "r²SCAN+rVV10": 0.2, "optB88-vdW": 0.15, "RPBE": 0.18}, {"member": "β-Mo₂N(001)", "rev-vdW-DF2": 1.04, "r²SCAN+rVV10": 1.09, "optB88-vdW": 0.99, "RPBE": 1.05}, {"member": "ε-TaN(10-11)", "rev-vdW-DF2": 0.81, "r²SCAN+rVV10": 0.91, "optB88-vdW": 0.76, "RPBE": 0.82}], "agreement": {"margin": 0.05, "all methods but RPBE": {"on_each_member's_sign": {"agree": 19, "disagree": 0, "too_close_to_tell": 1}, "on_each_pair's_order": {"agree": 165, "disagree": 1, "too_close_to_tell": 24}}, "all methods": {"on_each_member's_sign": {"agree": 19, "disagree": 0, "too_close_to_tell": 1}, "on_each_pair's_order": {"agree": 161, "disagree": 9, "too_close_to_tell": 20}}, "r²SCAN+rVV10 against rev-vdW-DF2": {"on_each_member's_sign": {"agree": 19, "disagree": 0, "too_close_to_tell": 1}, "on_each_pair's_order": {"agree": 168, "disagree": 0, "too_close_to_tell": 22}, "mean_difference": 0.005, "mean_absolute_difference_as_percent_of_the_mean_size": 7.7, "mean_absolute_difference_in_changes_between_members_as_percent_of_their_mean_size": 13.3}, "optB88-vdW against rev-vdW-DF2": {"on_each_member's_sign": {"agree": 20, "disagree": 0}, "on_each_pair's_order": {"agree": 174, "disagree": 1, "too_close_to_tell": 15}, "mean_difference": -0.002, "mean_absolute_difference_as_percent_of_the_mean_size": 5.5, "mean_absolute_difference_in_changes_between_members_as_percent_of_their_mean_size": 10.1}, "RPBE against rev-vdW-DF2": {"on_each_member's_sign": {"agree": 20, "disagree": 0}, "on_each_pair's_order": {"agree": 170, "disagree": 5, "too_close_to_tell": 15}, "mean_difference": 0.0925, "mean_absolute_difference_as_percent_of_the_mean_size": 12.8, "mean_absolute_difference_in_changes_between_members_as_percent_of_their_mean_size": 23.2}}}]}